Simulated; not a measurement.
{"formula": "MoAl5", "space_group": "P6_322", "property": "relaxed structure and formation energy", "method": {"name": "r²SCAN", "program": "dft", "known_error": "On alloys and other crystals with few anions or none in our tests, it missed measured formation enthalpies by 0.05 eV per atom and volumes by 1.5% on average."}, "notes": ["A learned potential took the relaxation's first steps, and DFT finished it. No distortion of lower symmetry was looked for, except any that an order of spins or orbitals brings, so the crystal may be unstable against one.", "The hull is built from a list of measured and predicted phases of these elements, in the same method. Most of those were relaxed by a learned potential and then loosely by DFT, which in a few left the potential's cell as it was.", "In our tests the cohesive energies of 22 transition metals missed by 0.4 eV per atom on average, and a compound carries its elements' errors in proportion.", "The states at the Fermi level are averaged over about 0.1 eV.", "A label such as Al1 counts that element's sites, in the structure's order.", "The formation energy is relative to bcc Mo and fcc Al."], "structure": {"cell": {"a": 4.873, "c": 8.83}, "sites": [["Mo", "2c", "1/3", "2/3", 0.25], ["Al", "2b", 0, 0, 0.25], ["Al", "2d", "1/3", "2/3", 0.75], ["Al", "6g", 0.6629, 0, 0]], "relaxed_in": "r²SCAN", "before_relaxation": {"source": "a measured one from the Crystallography Open Database", "space_group": "P6_322", "cell": {"a": 4.912, "c": 8.86}, "sites": [["Mo", "2c", "1/3", "2/3", 0.25], ["Al", "2b", 0, 0, 0.25], ["Al", "2d", "1/3", "2/3", 0.75], ["Al", "6g", 0.667, 0, 0]]}}, "values": {"formation_energy_eV_per_atom": -0.266, "energy_above_hull_meV_per_atom": 0, "cohesive_energy_eV_per_atom": 4.2, "band_gap_eV": 0.0, "states_at_fermi_level_per_eV_per_atom": 0.16, "unenhanced_sommerfeld_coefficient_mJ_per_K2_per_mol_of_atoms": 0.37, "density_g_per_cm3": 4.22, "volume_Å3_per_atom": 15.13, "magnetic_order": "none", "dimensions_of_bonding": 3, "is_polar": false, "nearest_neighbours_Å": {"Al–Al": 2.74, "Mo–Al": 2.74}, "neighbours": {"Mo": "12 Al (6 at 2.74 and 6 at 2.81 Å) [cuboctahedron]", "Al1": "9 Al (6 at 2.75 and 3 at 2.81 Å) and 3 Mo at 2.81 Å [cuboctahedron]", "Al2": "9 Al (6 at 2.74 and 3 at 2.81 Å) and 3 Mo at 2.81 Å [cuboctahedron]", "Al3": "2 Mo at 2.74 Å and 10 Al at 2.74 to 2.85 Å [anticuboctahedron]"}, "lowest_mixture_of_other_formulas": [{"formula": "Mo5Al22", "space_group": "Fdd2", "share_of_atoms": 0.9, "formation_energy_eV_per_atom": -0.279, "structure_is_from": "the Materials Project"}, {"formula": "Al", "share_of_atoms": 0.1}], "energy_above_that_mixture_meV_per_atom": -15}, "measured": ["Measured at an unlisted temperature: a = 4.912 Å and c = 8.860 Å (Metallurgical Transactions A: Physical Metallurgy and Materials Science 22, 1729, 1991; COD 1522874). The relaxed volume is 1.9% smaller. In the measured cell, the relaxed fractional coordinates put every atom within 0.02 Å of its measured place.", "Measured on MoAl5 (phase not stated): density 3.981 g/cm³ (X-ray).", "Measured: volume 15.43 Å³/atom (diffraction)."], "notes_on_the_results": {"notes": ["Another structure of this formula, a measured one (COD 1522872) in space group P321, lies 5 meV per atom above the crystal, which counts as a tie, and has nearly the same volume.", "The relaxed crystal is itself among the listed phases, one from the Materials Project, and the Materials Project or the COD lists a sample in its space group.", "No moments survive from a start with parallel spins.", "Its electrons could fill whole bands, but these overlap the next by at least 1.62 eV."]}, "run_times": {"relaxation_and_ground_state": ["r²SCAN single point, 4 runs (12 atoms): from 3 s (196 k-points, light settings) to 11 s (196 k-points, spin-polarised, light settings) on 4 vCPUs (AMD EPYC), summing to 29 s.", "r²SCAN relaxation (12 atoms, 320 k-points, 4 steps): 11 s on 16 vCPUs (AMD EPYC).", "r²SCAN single point with band energies (12 atoms, 320 k-points, bands at 128 k-points): 5 s on 16 vCPUs (AMD EPYC).", "Together these used 6.2 vCPU-minutes."]}}